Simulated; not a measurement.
{"capacitor": "A film of wurtzite AlN (0001), 8 cation planes thick, at the polar bulk's lattice, between TaC(110) electrodes", "model": "It's a periodic stack at 0 K, which starts as one domain with abrupt, coherent interfaces, though the search may move their outermost anions. One slab of the electrode joins the film's top to the next image's bottom, which shorts the capacitor. The cell's area is 83.3 Å², each plane has 10 of the film's cations, and the electrodes are strained onto it. Unless a change is named, the film starts stoichiometric, in whole bilayers. Polarisation is counted from the flat, layered form's, so it points to the metal-polar face.", "method": "Plane-wave PAW DFT in VASP 6.6.1 at 520 eV, with 2 irreducible k-points, Gaussian smearing of 0.15 eV and no spin. For each face the learned potential PET-MAD proposed structures, from a basin-hopping search of the registry and the outermost atoms' places, at one orientation of the electrode. Where it found several low ones, they were ranked by three DFT steps each, in a film of 6 cation planes whose middle was held as in the bulk. The whole stack's atoms and its third cell vector were then relaxed in r²SCAN+rVV10, with PET-MAD proposing the steps. Every other method is a single point on that structure. A barrier is the distance from the Fermi level to the film's band edge, extrapolated to its outermost cations along the straight line of the electrostatic potential at its middle's atoms, whose slope is the field. In a polar (001) fluorite that line is fitted with a tail from each face, which falls to 31% a plane, so its field is the one that the middle would have without the faces' distortions. r²SCAN+rVV10's edges are those of a crystal that repeats the film's middle, on a Γ-centred mesh and without spin–orbit coupling. Each other method's edges are those, moved by its difference from r²SCAN+rVV10 in the bulk. r²SCAN+rVV10, PBEsol, LDA and RPBE, whose gaps are too small, are each self-consistent in the whole stack, as is TASK, whose gap is wider. The values with HSE06's edges keep r²SCAN+rVV10's potential and Fermi level in the stack. The polarisation is the Berry phase of the crystal that repeats the middle, and the displacement field adds the electrons' response to the film's field, by PBEsol's optical permittivity. A layer's offset is null where it lacks a fifth or more of the bulk's anions. A contact is a pair within 1.2 times the sum of its covalent radii, and isn't a bond where anions lie between two metals.", "known_errors": "These ideal interfaces miss our marks against measured ones, which are rough, oxidised and full of defects. Our 52 barriers with HSE06's edges are a mean of 0.6 eV (28%) off, counting three that we couldn't calculate as wholly wrong, and their changes between electrodes 0.47 eV (94%), with 71% of signs right. In GaN the Fermi level always came out too near the valence band, by up to 1.2 eV. In our own tests, HSE06 in the whole stack differed from its edges alone by a mean of 0.15 eV, and by up to 0.7 (25%). An electrode twice as thick moved two stacks' barriers by up to 0.07 eV (3%), and Quantum ESPRESSO matched VASP's PBEsol barriers to a mean of 0.01 eV (under 1%). The barriers' changes on switching also miss our mark. Eight are a mean of 0.7 eV (130%) from measured ones, which is worse than guessing no change. SrRuO₃'s screening length on BaTiO₃ is 2.1 and 3.4 times two measured ones. An electrode twice as thick moved two stacks' changes by 0.05 eV (14 and 10%). Faces of nearly the same energy can have very different barriers, and the search can miss a lower one. Between HfO₂, Hf₀.₅Zr₀.₅O₂ and ZrO₂ on one electrode, beyond the usual shift between those films, 30% of the barriers differed by over 0.25 eV (14% of their mean), and the worst by 2.5 eV, which can reverse the change on switching. So such a difference may come from the face that was found, and not from the film or electrode.", "numerical_checks": "The relaxation took 10 DFT points, and left a largest force of 0.027 eV/Å. A single point with spin ended with no moment over 0.05 µB. A finer k-mesh moves PBEsol's barriers by up to 0.014 eV (0.3% of its gap), and the voltage across the film from -0.087 to -0.075 V (by 14%).", "the_film's_bulk": {"lattice": "stress-free", "atoms_in_its_cell": 4, "that_cell's_r²SCAN+rVV10_edges_A": [3.101, 3.101, 4.968], "angles_deg": [90.0, 90.0, 120.0], "gaps_eV": {"r²SCAN+rVV10": 4.93, "PBEsol": 4.22, "LDA": 4.32, "RPBE": 4.34, "TASK": 6.01, "HSE06": 5.67}, "the_polar_phase's_r²SCAN+rVV10_polarisation_across_the_film_uC_per_cm2": 135.2, "its_PBEsol_optical_permittivity": 4.7}, "the_electrodes": {"crystal": "rock-salt TaC", "face": "TaC(110)", "r²SCAN+rVV10_bulk_a_b_c_A": [4.454, 4.454, 4.454], "principal_strains_to_fit_the_film_percent": [0.5, -1.5], "atomic_planes": 6, "atoms_in_its_first_plane": {"C": 6, "Ta": 6}}, "on_switching": {"about": "The downward state is the upward one inverted. Each polarity has its own lowest interfaces, so these include any change in their bonding or registry, which a real electrode may not follow. The effective screening length is ε₀ times the barrier's change over the displacement field's, and is negative where that bonding outweighs the imperfect screening.", "either_electrode": {"electron_barrier_with_the_polarisation_pointing_away_less_towards_it_eV": {"r²SCAN+rVV10": 0.1, "PBEsol": 0.09, "LDA": 0.11, "RPBE": 0.08, "TASK": 0.09, "the_methods_agree_in_sign": "yes", "PBEsol_on_a_finer_k-mesh": 0.08}, "r²SCAN+rVV10_effective_screening_length_A": 0.003}}, "polarised_upwards": {"outcome": "It stays polar, with 100% of the bulk's polarisation across its middle.", "between_the_outermost_cation_planes_A": 17.42, "barriers_at_the_bottom_and_top_eV": {"HSE06's edges on r²SCAN+rVV10's line-up": {"for_electrons": [2.77, 2.68], "for_holes": [2.89, 2.99]}, "r²SCAN+rVV10": {"for_electrons": [2.68, 2.58], "for_holes": [2.24, 2.34]}, "PBEsol": {"for_electrons": [2.23, 2.14], "for_holes": [1.99, 2.08]}, "LDA": {"for_electrons": [2.34, 2.23], "for_holes": [1.98, 2.09]}, "RPBE": {"for_electrons": [2.3, 2.22], "for_holes": [2.04, 2.12]}, "TASK": {"for_electrons": [3.46, 3.37], "for_holes": [2.54, 2.64]}, "PBEsol_on_a_finer_k-mesh": {"for_electrons": [2.21, 2.14], "for_holes": [2.0, 2.08]}}, "upward_field_in_the_film_MV_per_cm": {"r²SCAN+rVV10": -0.6, "PBEsol": -0.5, "LDA": -0.6, "RPBE": -0.5, "TASK": -0.5}, "r²SCAN+rVV10_in_the_middle": {"upward_polarisation_of_its_structure_at_no_field_uC_per_cm2": 134.9, "upward_displacement_field_uC_per_cm2": 134.6, "strain_across_the_film_percent": 0.0}, "r²SCAN+rVV10_cation_planes_from_the_bottom": {"height_A": [0.0, 2.48, 4.97, 7.45, 9.93, 12.42, 14.9, 17.42], "cations'_offset_above_their_layer's_anions_A": [0.58, 0.58, 0.59, 0.59, 0.59, 0.59, 0.59, 0.62], "that_offset_in_the_bulk_A": [0.59, 0.59, 0.59, 0.59, 0.59, 0.59, 0.59, 0.59], "states_at_the_Fermi_level_per_eV_and_cation": [0.0042, 0.00044, 4.5e-05, 8.1e-06, 4.6e-05, 0.00029, 0.0042, 0.016], "cations'_mean_Bader_charge_e": [2.39, 2.4, 2.4, 2.4, 2.4, 2.4, 2.4, 2.26]}, "r²SCAN+rVV10_interfaces": {"bottom": {"outermost_cations_to_the_electrode's_first_plane_A": 2.55, "that_plane's_buckling_A": 0.86, "outermost_non-metals'_heights_beyond_those_cations_A": {"N": [0.25, 0.47, 0.51, 0.51, 0.57, 0.57, 0.68, 0.68, 0.72, 0.82]}, "contacts_from_the_film_to_the_electrode": [{"pair": "N–C", "per_nm2": 2.4, "shortest_and_mean_A": [1.47, 1.5]}, {"pair": "N–Ta", "per_nm2": 12.0, "shortest_and_mean_A": [2.16, 2.43]}, {"pair": "Al–Ta", "per_nm2": 14.4, "shortest_and_mean_A": [2.72, 3.09]}], "Bader_charge_of_the_electrode's_nearer_half_e_per_nm2": 3.77, "outermost_non-metals'_mean_Bader_charges_e": {"N": -2.15}, "search": "PET-MAD relaxed 192 structures, and DFT tried 4. In J/m² over the chosen one they had 0.00, 0.04, 0.03, 0.20 in r²SCAN+rVV10, roughly, and 0.00, 0.02, 0.17, 0.17 on PET-MAD."}, "top": {"outermost_cations_to_the_electrode's_first_plane_A": 2.23, "that_plane's_buckling_A": 0.4, "outermost_non-metals'_heights_beyond_those_cations_A": {"N": [-0.73, -0.7, -0.69, -0.69, -0.69, -0.66, -0.54, -0.53, -0.5, -0.42]}, "contacts_from_the_film_to_the_electrode": [{"pair": "Al–C", "per_nm2": 6.0, "shortest_and_mean_A": [2.1, 2.19]}, {"pair": "Al–Ta", "per_nm2": 19.2, "shortest_and_mean_A": [2.65, 3.01]}, {"pair": "N–Ta", "per_nm2": 1.2, "shortest_and_mean_A": [2.84, 2.84]}], "Bader_charge_of_the_electrode's_nearer_half_e_per_nm2": -5.18, "outermost_non-metals'_mean_Bader_charges_e": {"N": -2.38}, "search": "PET-MAD relaxed 192 structures, and DFT tried 4. In J/m² over the chosen one they had 0.00, 0.00, 0.08, 0.03 in r²SCAN+rVV10, roughly, and 0.00, 0.01, 0.05, 0.07 on PET-MAD."}}, "r²SCAN+rVV10_structure": {"formula": "N80Al80C36Ta36", "cell_A": [[0.0, 5.371, 0.0], [-15.503, 0.0, 0.0], [-0.422, -1.897, 30.061]], "only_these_atoms_are_printed": "those from 0.7 Å inside the outermost cations' planes to 3.7 Å outside", "atoms_x_y_z_A": "C -10.24 4.94 -2.76; C -12.83 3.08 -2.73; C -5.05 3.19 -2.72; Ta -8.97 3.19 -2.71; Ta -3.85 1.53 -2.64; Ta -11.53 1.29 -2.64; C -2.45 5.12 -2.61; Ta -1.32 3.17 -2.58; Ta -13.93 4.83 -2.54; Ta -6.38 4.84 -2.52; C -7.80 1.42 -2.24; C -1.82 0.88 -1.90; N -7.67 0.84 -0.82; N -0.09 3.42 -0.72; N -14.02 0.67 -0.68; N -4.65 0.83 -0.68; N -10.97 0.93 -0.57; N -9.30 3.48 -0.57; N -6.24 3.70 -0.51; N -3.01 3.39 -0.51; N -1.55 0.75 -0.47; N -12.49 3.54 -0.25; Al -9.38 5.33 -0.20; Al -14.00 2.51 -0.11; Al -4.68 2.69 -0.09; Al -7.72 2.69 -0.04; Al -3.14 5.18 -0.02; Al -0.01 5.17 0.04; Al -10.89 2.69 0.05; Al -12.44 5.31 0.08; Al -6.16 0.04 0.13; Al -1.55 2.54 0.16; N -14.00 2.65 16.73; N -7.71 2.69 16.73; N -3.13 5.24 16.73; N -1.57 2.49 16.76; N -10.91 2.62 16.88; N -6.26 5.32 16.88; N -4.66 2.59 16.92; N -0.01 5.25 17.00; Al -9.28 3.57 17.24; Al -13.85 0.88 17.26; Al -7.86 0.94 17.34; Al -3.04 3.49 17.36; Al -4.64 0.74 17.37; Al -12.54 3.58 17.44; Al -10.86 0.76 17.47; Al -0.05 3.34 17.51; Al -6.22 3.53 17.59; Al -1.67 0.77 17.61; C -2.86 0.43 19.48; C -13.21 3.92 19.49; C -0.31 2.21 19.49; C -10.68 0.36 19.52; C -8.09 2.14 19.54; C -5.53 3.96 19.55; Ta -4.19 2.22 19.70; Ta -14.58 0.38 19.76; Ta -6.73 0.39 19.76; Ta -11.97 2.11 19.79; Ta -1.67 3.98 19.82; Ta -9.34 3.95 19.88"}}, "notes_on_the_results": {"doubts": ["In this stack, the bottom electrode's plane 1, counted from the film, rearranged, with atoms 0.6 Å (rms) from its crystal's sites."]}, "run_times": ["r²SCAN+rVV10 relaxation of the film's bulk crystal in VASP (4 atoms): 126 s on 32 vCPUs (AMD EPYC).", "r²SCAN+rVV10, PBEsol, LDA, RPBE, TASK band edges of the film's bulk crystal in VASP (4 atoms): 22 s on 32 vCPUs (AMD EPYC).", "HSE06 band edges of the film's bulk crystal in VASP (4 atoms): 49 s on 32 vCPUs (AMD EPYC).", "r²SCAN+rVV10 Berry phases and PBEsol optical permittivity of the film's bulk crystal in VASP (4 atoms): 206 s on 32 vCPUs (Intel Xeon).", "r²SCAN+rVV10 relaxation of an electrode's bulk crystal in VASP (8 atoms): 668 s on 16 vCPUs (AMD EPYC).", "search for an interface's structure with the learned potential PET-MAD, 2 runs (152 atoms): 606 to 879 s each on 32 vCPUs (AMD EPYC).", "first relaxation of a capacitor with the learned potential PET-MAD, 8 runs (192 to 232 atoms): 30 to 44 s each on 8 vCPUs (AMD EPYC, Intel Xeon).", "r²SCAN+rVV10 relaxation of a capacitor in VASP, with steps from PET-MAD, 9 runs (192 to 232 atoms): 1,501 to 6,165 s each on 32 vCPUs (AMD EPYC, Intel Xeon).", "r²SCAN+rVV10 single point of a capacitor in VASP, with Bader charges by critic2 (232 atoms): 1,400 s on 32 vCPUs (AMD EPYC).", "PBEsol, LDA, RPBE single points of a capacitor in VASP (232 atoms): 1,244 s on 32 vCPUs (AMD EPYC).", "PBEsol single point of a capacitor in VASP (232 atoms): 1,028 s on 32 vCPUs (AMD EPYC).", "r²SCAN+rVV10 single point of a capacitor with spin in VASP (232 atoms): 3,131 s on 32 vCPUs (Intel Xeon).", "TASK single point of a capacitor in VASP (232 atoms): 1,458 s on 32 vCPUs (AMD EPYC).", "r²SCAN+rVV10 band edges and Berry phase of a crystal that repeats the film's middle in VASP (4 atoms): 46 s on 32 vCPUs (AMD EPYC)."]}